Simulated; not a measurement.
{"formula": "Pt12In3Bi", "space_group": "P4/mmm", "property": "electric field gradients and quadrupole couplings", "method": {"name": "r²SCAN", "program": "dft", "known_error": "These runs use's own PAW data, which differ from the ground state's."}, "notes": ["Spin–orbit coupling is left out, which can move the gradients at and beside Pt, In and Bi. In our tests it moved some heavy elements' by next to nothing, and Bi's in Bi₂Se₃ by over half."], "values": {"sites": {"Pt1": {"Vzz_1e21_V_per_m2": -8.81, "asymmetry": 0.0}, "Pt2": {"Vzz_1e21_V_per_m2": -23.9, "asymmetry": 0.0}, "Pt3": {"Vzz_1e21_V_per_m2": -9.24, "asymmetry": 0.0}, "Pt4": {"Vzz_1e21_V_per_m2": -9.91, "asymmetry": 0.06}, "Pt5": {"Vzz_1e21_V_per_m2": -14.7, "asymmetry": 0.01}, "In1": {"Vzz_1e21_V_per_m2": -0.43, "asymmetry": 0.0, "isotope": "115In", "quadrupole_coupling_size_MHz": 8.0, "highest_NQR_line_MHz": 1.33}, "In2": {"Vzz_1e21_V_per_m2": -0.28, "asymmetry": 0.0, "isotope": "115In", "quadrupole_coupling_size_MHz": 5.32, "highest_NQR_line_MHz": 0.886}, "Bi": {"Vzz_1e21_V_per_m2": 8.25, "asymmetry": 0.0, "Vzz_axis": "along c", "isotope": "209Bi", "quadrupole_coupling_size_MHz": 84.2, "highest_NQR_line_MHz": 14.0}}}, "structure": {"cell": {"a": 4.037, "c": 16.201}, "sites": [["Pt", "1a", 0, 0, 0], ["Pt", "1b", 0, 0, 0.5], ["Pt", "2g", 0, 0, 0.2467], ["Pt", "4i", 0, 0.5, 0.1227], ["Pt", "4i", 0, 0.5, 0.3682], ["In", "1c", 0.5, 0.5, 0], ["In", "2h", 0.5, 0.5, 0.2435], ["Bi", "1d", 0.5, 0.5, 0.5]], "relaxed_in": "r²SCAN", "starting_structure": "a calculated one from the Alexandria database"}, "ground_state": {"method": "r²SCAN", "program": "dft", "energy_above_hull_meV_per_atom": 15, "magnetic_order": "none"}, "notes_on_the_results": {"notes": ["The gradients are for atoms at rest. Vzz is the tensor's principal value of largest size. A coupling is the size of eQVzz/h, for the isotope's tabulated quadrupole moment Q (Stone, IAEA, INDC(NDS)-0833, 2021, and for Bi arXiv:2503.19488). A site's number counts its element's sites in the structure's order.", "By Löwdin's projections in the DFT code, Bi's p orbital along the axis of Vzz holds 0.95 electrons, and the two across it 0.98 each on average. These counts move charge from anions to cations, so they compare only between sites with like neighbours, and to about 0.03 electron. In our tests an imbalance of under 0.2 electron followed the gradient poorly.", "The gradient at Pt1, Pt2, Pt3, Pt4 and Pt5 is what is left of large parts that cancel.", "At Pt1, Pt2, Pt3, Pt4, Pt5, In1 and In2, a coarser mesh of k-points may change the gradient by up to a quarter, or by 0.04 × 10²¹ V/m² where it is small.", "We haven't compared a gradient at Pt1, Pt2, Pt3, Pt4 and Pt5 with measurement, so the known error doesn't cover it."]}, "run_times": {"this_property": ["r²SCAN single point with electric field gradients (16 atoms, 726 k-points): 76 s on 4 vCPUs (Intel Xeon).", "r²SCAN single point with electric field gradients on a coarser k-mesh as a check (16 atoms, 324 k-points): 66 s on 4 vCPUs (Intel Xeon).", "r²SCAN single point (16 atoms, 864 k-points): 35 s on 16 vCPUs (AMD EPYC).", "Together these used 19 vCPU-minutes."]}}